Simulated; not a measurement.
{"formula": "Zr6Co2Zn", "space_group": "Immm", "property": "Bader charges", "method": {"name": "r²SCAN, with Bader's analysis of the density", "program": "our DFT code", "known_error": "In our tests on over 100 crystals, our DFT code's and VASP's mean charges of an element differed by 0.01 e in the median, and by about 0.3 e at most, in perchlorates, where our DFT code's match a calculation with all the electrons."}, "notes": ["Sites are numbered by element in the order of the structure's list, and are given only where an element's atoms differ by 0.05 e or more.", "A Bader charge is not an oxidation state: in a salt it's usually smaller, and in an alloy it also counts how the atoms share the space.", "Our own script averages the atoms' charges, and gives any maximum of the density on a bond between two like atoms of a non-metal or metalloid to those atoms.", "Electrons between the atoms, as in an electride, count as an atom's unless the density has a maximum there.", "The remaining notes are on the crystal's structure and ground state.", "r²SCAN puts the magnetic metals Cr, Fe and Co too low in energy beside many of their compounds, so one that has been made can seem unstable, most of all where that element is among its competing phases."], "caution": "The crystal's structure or ground state is in some doubt; see the notes after the results.", "structure": {"cell": {"a": 8.519, "b": 8.649, "c": 9.519}, "sites": [["Zr", "8l", 0, 0.2989, 0.2289], ["Zr", "8m", 0.1973, 0, 0.1744], ["Zr", "8n", 0.2979, 0.3192, 0], ["Co", "4g", 0, 0.1566, 0], ["Co", "4i", 0, 0, 0.3669], ["Zn", "2b", 0, 0.5, 0.5], ["Zn", "2d", 0.5, 0, 0.5]], "relaxed_in": "r²SCAN", "starting_structure": "a calculated one from the Alexandria database"}, "values": {"mean_charges_e": {"Zr": 0.91, "Co": -2.0, "Zn": -1.48}, "charges_of_unlike_sites_e": {"Zr1": 0.72, "Zr2": 0.93, "Zr3": 1.08, "Co1": -1.88, "Co2": -2.11, "Zn1": -1.6, "Zn2": -1.35}, "mean_basin_volumes_Å3": {"Zr": 18.5, "Co": 20.2, "Zn": 23.8}}, "ground_state": {"method": "r²SCAN", "program": "our DFT code", "energy_above_hull_meV_per_atom": 75, "magnetic_order": "ferromagnetic", "kind_of_order_is_decided_in_this_method": false}, "notes_on_the_results": {"notes": ["The remaining notes are on the crystal's structure and ground state.", "DFT often gives a metal weak moments that the real one lacks, so this one's may not be real."]}, "run_times": {"this_property": ["Our DFT code, r²SCAN single point with Bader charges (18 atoms, 256 k-points, spin-polarised): 3.2 min on 16 vCPUs (Intel Xeon)."]}}